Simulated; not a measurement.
{"formula": "Y6SnTe2Se3", "space_group": "C2/m", "property": "plasma frequency and Fermi velocity", "method": {"name": "r²SCAN+rVV10", "program": "The DFT code and BoltzTraP2 26.3.1", "known_error": "In our tests on 28 metals, its plasma frequencies missed the measured ones by 13% in the median and were mostly too high, most of all in the magnets Fe and FeSn, at 1.7 and 2.6 times the measured."}, "notes": ["BoltzTraP2 interpolated the bands from 1411 irreducible k-points. The sums over the Fermi surface are at 300 K, without spin–orbit coupling. The plasma frequency is Drude's, unscreened. All electrons are taken to have one mean free path λ, which isn't calculated. Correlations that make electrons heavier are left out."], "structure": {"cell": {"a": 7.294, "b": 12.608, "c": 7.315, "beta": 109.33}, "sites": [["Y", "4i", 0.2304, 0, 0.7275], ["Y", "8j", 0.2499, 0.3388, 0.7298], ["Sn", "2a", 0, 0, 0], ["Te", "4g", 0, 0.334, 0], ["Se", "2d", 0, 0.5, 0.5], ["Se", "4h", 0, 0.1711, 0.5]], "relaxed_in": "r²SCAN+rVV10", "starting_structure": "a calculated one from the Alexandria database"}, "values": {"plasma_frequency_eV": 3.6, "rms_fermi_velocity_1e5_m_per_s": 5.84, "resistivity_times_mean_free_path_1e-16_ohm_m2": 22.9, "lowest_plasma_frequency_eV": 3.18, "highest_plasma_frequency_eV": 3.83, "resistivity_times_mean_free_path_along_best_axis_1e-16_ohm_m2": 20.1, "resistivity_times_mean_free_path_along_worst_axis_1e-16_ohm_m2": 29.3}, "ground_state": {"method": "r²SCAN+rVV10", "program": "dft", "energy_above_hull_meV_per_atom": 25, "magnetic_order": "none"}, "notes_on_the_results": {"notes": ["The plasma frequency is 3.83 eV along b, 3.75 at 7° from a and 3.18 at 7° from the normal to the ab plane, with a root mean square of 3.60. On their own k-mesh, these sums have 0.38 states per eV and atom at the Fermi level.", "The resistivity times λ is 20.1 × 10⁻¹⁶ Ω m² along b, 21.3 at 7° from a and 29.3 at 7° from the normal to the ab plane, with a harmonic mean of 22.9."]}, "run_times": {"this_property": ["r²SCAN+rVV10 single point with band energies, 7 runs (12 atoms, 160 k-points): from 16 s (bands at 77 k-points) to 70 s (bands at 1,411 k-points) on 16 vCPUs (AMD EPYC), summing to 3.6 min.", "BoltzTraP2, band interpolation and Boltzmann transport, 4 runs (12 atoms, 5 bands): from 3 s (77 irreducible k-points) to 10 s (1,411 irreducible k-points) on 4 vCPUs (AMD EPYC), summing to 22 s.", "Together these used 59 vCPU-minutes."]}}